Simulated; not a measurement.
{"formula": "C16H12N2O8", "space_group": "P-1", "property": "point defect", "of": {"defect": "N vacancy", "site": ["N", "2i", 0.2288, 0.1885, 0.6306]}, "method": {"name": "HSE06 supercell at one k-point, with the atoms held where r²SCAN+rVV10 left them after a search in PBEsol, and corrected for its size", "program": "VASP 6.6.1, with our DFT code for the band gap and the permittivities, and pydefect 0.10.1 for the correction", "known_error": "Seven anion vacancies' levels were 0.5 eV from measured ones on average."}, "notes": ["Charges from +3 to −1 were calculated, in a supercell of 152 atoms whose images lie 10.2 Å apart. There, at one mean-value k-point, away from Γ, VASP relaxed 15 defect structures with PBEsol, and then, with r²SCAN+rVV10, the best at each charge that the defect held. A relaxation stops, often at its first step in the second functional, once it is predicted to gain under 4 meV more in the first or 8 meV in the second, and that gain is counted. One that runs out of steps may have up to 50 meV left. The size correction (after Kumagai and Oba) uses a static permittivity of 2.9 to 4.4 by axis. Of two sites it is on the one that is lowest at a charge of +1, by 0.43 eV in PBEsol. Its other charges were started only there, and on another site its levels may differ.", "Only the nearest neighbours are listed, so longer bonds may be left out.", "The remaining notes are on the crystal's structure and ground state.", "In a crystal of molecules, the gap in r²SCAN+rVV10 was typically 35 to 45% narrower than by G₀W₀ in our tests."], "caution": "Some of these results are doubtful; see the notes after them.", "structure": {"cell": {"a": 8.009, "b": 9.905, "c": 10.643, "alpha": 109.5, "beta": 95.32, "gamma": 111.68}, "sites": [["C", "2i", 0.0116, 0.2828, 0.444], ["C", "2i", 0.0396, 0.1712, 0.6302], ["C", "2i", 0.0665, 0.7506, 0.7943], ["C", "2i", 0.0426, 0.8982, 0.2849], ["C", "2i", 0.0543, 0.7821, 0.4536], ["C", "2i", 0.1078, 0.7974, 0.6879], ["C", "2i", 0.0997, 0.3767, 0.2259], ["C", "2i", 0.139, 0.4185, 0.1068], ["C", "2i", 0.1739, 0.4163, 0.4631], ["C", "2i", 0.2208, 0.4602, 0.3558], ["C", "2i", 0.2228, 0.922, 0.2784], ["C", "2i", 0.2365, 0.8097, 0.4455], ["C", "2i", 0.3068, 0.1416, 0.0555], ["C", "2i", 0.3188, 0.875, 0.3579], ["C", "2i", 0.3169, 0.9986, 0.1908], ["C", "2i", 0.343, 0.5871, 0.0243], ["H", "2i", 0.0346, 0.0654, 0.7749], ["H", "2i", 0.1632, 0.8132, 0.8945], ["H", "2i", 0.2358, 0.8995, 0.7074], ["H", "2i", 0.198, 0.155, -0.0012], ["H", "2i", 0.2393, 0.6222, 0.9903], ["H", "2i", 0.3157, 0.7778, 0.5093], ["H", "2i", 0.3504, 0.5604, 0.3751], ["H", "2i", 0.3689, 0.0774, 0.9861], ["H", "2i", 0.343, 0.4882, 0.9393], ["H", "2i", 0.4144, 0.2565, 0.1268], ["H", "2i", 0.4579, 0.8895, 0.3511], ["H", "2i", 0.4789, 0.686, 0.0662], ["O", "2i", 0.0338, 0.3457, 0.993], ["O", "2i", 0.2169, 0.0548, 0.1336], ["O", "2i", 0.2496, 0.5005, 0.6999], ["O", "2i", 0.3112, 0.172, 0.7237], ["O", "2i", 0.2967, 0.2162, 0.5384], ["O", "2i", 0.3016, 0.5416, 0.1375], ["O", "2i", 0.4467, 0.6262, 0.6071], ["O", "2i", 0.4685, 0.0099, 0.1737], ["N", "2i", 0.2288, 0.1885, 0.6306], ["N", "2i", 0.2994, 0.5207, 0.5994]], "relaxed_in": "r²SCAN+rVV10", "starting_structure": "a measured one from the Crystallography Open Database"}, "values": {"host_band_gap_eV": 3.24, "stable_charges": [0, -1], "transition_levels": [{"charges": "0/-1", "above_valence_band_eV": 3.16, "below_conduction_band_eV": 0.08}]}, "ground_state": {"method": "r²SCAN+rVV10", "program": "our DFT code", "energy_above_hull_meV_per_atom": 406, "magnetic_order": "none"}, "notes_on_the_results": {"notes": ["VASP then ran HSE06 on three of the defect's structures and on the perfect cell, with the atoms held. Those are the states that were stable in r²SCAN or might become so, and the hybrid hasn't tested any other charge. The valence-band top is the perfect cell's highest level, moved by r²SCAN's step from its k-point to the true top, and the gap of 3.2 eV is HSE06's by our DFT code.", "As the Fermi level rises through the gap, the defect's charge goes from 0 to −1. (0/−1) lies 3.16 eV above the valence-band top and 0.08 eV below the conduction-band bottom. No positive state was found to be stable in the gap (though the crossing (+1/0) lies only 0.25 eV inside the valence band).", "Counting from the valence-band top, the study from r²SCAN+rVV10's energies, in the same gap, has (+1/0) at 0.12 eV; (0/−1) at 2.90 eV.", "At a charge of 0, with one unpaired electron and 77% of the atoms' spin on two O, one O atom nearby moves 1.0 Å, into the empty site, and then has 1 O at 1.34 Å and 1 C at 1.39 Å. At a charge of −1, one O atom nearby moves 1.1 Å, into the empty site, and then has 1 C at 1.34 Å and 1 O at 1.43 Å.", "At a charge of 0, HSE06 leaves a force of 0.9 eV/Å, net of any in the perfect cell, on an atom, so that state might gain up to some tenths of an eV by relaxing.", "The level (0/−1) lies so near the conduction-band bottom that the charge −1 may not be stable. HSE06 often makes so wide a gap too narrow, by a few tenths of an eV or, in the widest, by over 2 eV, so levels may lie further from one edge or both than is given, and one just inside the true gap may be missed.", "The remaining notes are on the crystal's structure and ground state.", "Its volume ends 5% smaller than in the measured structure from which it began. The calculation leaves out thermal and zero-point expansion."]}, "run_times": {"this_property": ["Our DFT code, r²SCAN single point, 2 runs (76 atoms): 18 s (18 k-points) and 54 s (60 k-points) on 16 vCPUs (Intel Xeon).", "Our DFT code, r²SCAN single point with band energies, 3 runs (76 atoms): from 26 s (36 k-points, bands at 4 k-points) to 76 s (18 k-points, bands at 70 k-points) on 16 vCPUs (Intel Xeon), summing to 2.5 min.", "Our DFT code, HSE06 single point with band energies (76 atoms, 12 k-points, bands at 4 k-points): 7.5 min on 32 vCPUs (Intel Xeon).", "Our DFT code, r²SCAN DFPT Γ-point phonons, permittivity and Born charges with their ground state (76 atoms, 36 k-points, further k-points of its own for the field's response): 13 min on 16 vCPUs (Intel Xeon).", "pydefect, finite-size charge corrections, 16 runs: 2 to 5 s each on 4 vCPUs, summing to 42 s.", "Its runs, timed or not, include those on the perfect crystal, and the semilocal search for the defect's structures."]}}